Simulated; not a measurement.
{"formula": "Zr3NiSi3", "space_group": "C2/m", "property": "band gap", "method": {"name": "HSE06, without phonons or spin–orbit coupling", "program": "dft", "known_error": "In our tests HSE06 closed several narrow gaps, of up to 0.3 eV, and an optical one of 0.75 eV. A zero can also be false where the real crystal has a lower symmetry."}, "values": {"band_gap_eV": 0.0}, "structure": {"cell": {"a": 9.854, "b": 3.853, "c": 12.945, "beta": 110.13}, "sites": [["Zr", "4i", 0.0219, 0, 0.3786], ["Zr", "4i", 0.1062, 0, 0.9205], ["Zr", "4i", 0.2472, 0, 0.227], ["Ni", "4i", 0.2609, 0, 0.6026], ["Si", "4i", 0.3621, 0, 0.4567], ["Si", "4i", 0.3861, 0, 0.924], ["Si", "4i", 0.4643, 0, 0.7647]], "relaxed_in": "r²SCAN", "starting_structure": "a calculated one from the Alexandria database"}, "ground_state": {"method": "r²SCAN", "program": "dft", "energy_above_hull_meV_per_atom": 0, "band_gap_eV": 0.0, "magnetic_order": "none"}, "run_times": {"this_property": ["HSE06 single point with band energies (14 atoms, 98 k-points, bands at 12 k-points): 7.7 min on 16 vCPUs (AMD EPYC)."]}}